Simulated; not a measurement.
{"material": "amorphous SiO₂/largely crystalline HfO₂ with an oxide layer of 75% Sc and 25% Ge", "family": "dipole layers between amorphous silica and largely crystalline hafnia", "design": {"dopant": "Ge", "codopant": "Sc", "share": 75}, "added_cations_1e14_per_cm2": {"Ge": 1.81, "Sc": 5.44}, "method": "Learned potentials made this structure. NEP89 quenched the two films, and PET-MAD relaxed them, and then, with every mass set to 25 u, melted the middle of the stack at 5000 K, held it at 3200 K for 4.5 ps, cooled it to 1400 K in 9 ps and then to 100 K, and relaxed it. r²SCAN at 500 eV (PAW, Γ point, dipole correction) then relaxed it for up to 12 steps, towards 0.12 eV/Å. Atoms tagged 0 stayed where the potentials put them, and those tagged 2 moved as one body. The undoped stacks' and crystalline oxides' values were calculated beforehand in the DFT code, with the same PAW files. A threshold shift is the vacuum step of a blank, which is the same stack with a layer of HfO₂, less this stack's.", "check_against_measurements": "This method missed its check: for six elements, differences between mean shifts were 0.32 V off, where 0.25 was allowed and predicting no change gives 0.44. That supports a large change's direction, and not its size. The other quantities are unchecked. No measured shift was compared for Ge. Measured with Sc alone, in other stacks: −0.05 V for a whole film of its oxide, with fixed charge taken out (Adachi et al., ECS Transactions 11(4), 157, 2007).", "limits": "There is no silicon channel, gate metal or fixed charge, and the layer was put at the interface by hand. The potentials have no explicit long-range electrostatics. PET-MAD's energies favour large dipoles more than r²SCAN's do, so it probably exaggerates differences between layers. The slab's free faces can set its gap. The melt's height is fixed by an assumed volume for each oxide, which the added thickness mostly repeats.", "note": "This is one small glass. Its step scatters from glass to glass by 0.6 to 1.2 V, depending on the layer, so only the mean of many is a prediction. A state's shares are as the DFT code divides it among the atoms, and another division would give other shares.", "zero_of_the_shifts": "The blank only adds HfO₂ to HfO₂, which should shift nothing, yet its vacuum step lies 0.26 ± 0.05 V from that of the stack with no layer, for an unknown cause. So the zero of these shifts is unsure by about that much, and those from the blank were mostly more negative than the measured ones. This layer's mean shift is negative from the blank and positive from the stack with no layer, so the calculation doesn't show which way it moves a threshold.", "threshold_shift_of_all_cells_V": {"mean": -0.05, "standard_error": 0.074, "cells": 128, "mean_from_the_stack_with_no_layer": 0.215}, "r2SCAN": {"vacuum_step_hafnia_less_silica_eV": -0.374, "slab_gap_eV": 3.103, "highest_filled_state_shares": {"O": 0.96, "Si": 0.0, "Hf": 0.04, "Ge": 0.0, "Sc": 0.0}, "lowest_empty_state_shares": {"O": 0.5, "Si": 0.0, "Hf": 0.13, "Ge": 0.33, "Sc": 0.04}, "threshold_shift_V": -0.771, "largest_force_left_eV_per_angstrom": 0.107, "dopants": {"Ge": {"effective_coordination_number": 4.33, "oxygen_bond_angstrom": 1.796, "share_of_its_oxygens_on_Si": 0.22, "share_of_its_oxygens_on_Hf": 0.89}, "Sc": {"effective_coordination_number": 4.77, "oxygen_bond_angstrom": 2.075, "share_of_its_oxygens_on_Si": 0.29, "share_of_its_oxygens_on_Hf": 0.79}}, "Si_O_Si_bridges": 42, "oxygens_on_one_Si": 12, "O_O_bonds": 0}, "structure_from_the_learned_potentials": {"cell_angstrom": [10.5, 10.5, 29.0], "elements": "O O O O O O O O O Si O O Si Si O Si Si Si O O O O O O O Si O O O O O Si O O O O O O O O O O Si Si Si O Si O O O Si O O O Si Si O O Si Si Si O Si O Si Si O O Si O Si Si O Hf O O Hf Hf Hf O O Hf Hf O O O O Hf O O O O Hf Hf Hf Hf Hf O O O O Hf Hf O O O Hf O Hf O O O Hf Hf O O Hf O O Hf O Hf O O O Hf Hf O O O O O O Hf O O O O O O O O O O O O O Ge O O Sc Sc Sc O Ge Sc O O Sc O Sc O O O O", "tags": "011011101101010001010010001001110010000111001101111111010001000001001111211122121221111211221111112221122222122211212222221212211111221222121111111111111111111111111", "positions_angstrom": [[2.528, 2.356, 7.811], [2.479, 7.559, 10.888], [9.117, 0.033, 10.655], [9.384, 2.866, 5.538], [5.083, 0.824, 13.356], [0.318, 4.534, 17.256], [2.609, 6.22, 13.04], [5.701, 1.542, 8.196], [5.316, 2.049, 10.93], [2.342, 8.516, 9.589], [9.777, 0.232, 5.808], [1.724, 2.626, 12.834], [1.121, 2.605, 8.585], [1.659, 9.716, 12.933], [4.651, 5.591, 5.268], [5.046, 5.304, 8.422], [5.757, 1.38, 6.583], [9.895, 9.416, 9.772], [10.267, 6.33, 7.624], [7.408, 6.695, 11.472], [6.161, 8.542, 7.926], [0.676, 4.146, 8.428], [4.402, 8.964, 15.553], [8.3, 8.687, 6.256], [2.06, 7.514, 8.409], [2.782, 2.344, 6.192], [3.106, 8.982, 12.867], [6.246, 7.569, 5.483], [6.214, 5.723, 7.391], [9.437, 7.966, 10.313], [1.045, 9.472, 9.756], [10.41, 3.74, 15.878], [2.756, 3.814, 5.504], [6.211, 10.37, 6.109], [7.678, 2.223, 9.874], [10.495, 1.789, 7.743], [9.468, 9.701, 8.262], [2.093, 6.323, 6.099], [4.251, 1.66, 5.97], [3.816, 9.136, 9.263], [1.376, 2.236, 10.123], [6.039, 8.696, 10.524], [6.706, 8.83, 6.429], [8.045, 3.649, 6.124], [3.315, 7.46, 12.253], [9.824, 2.233, 11.678], [3.29, 5.213, 6.087], [8.221, 5.853, 14.756], [1.315, 0.319, 11.848], [4.835, 6.665, 9.304], [5.876, 1.955, 12.488], [5.612, 4.011, 9.248], [6.737, 8.766, 13.098], [9.86, 5.944, 12.016], [1.117, 7.121, 7.138], [8.491, 1.472, 11.094], [1.428, 1.684, 5.543], [7.371, 4.934, 5.296], [9.78, 4.975, 8.39], [0.923, 1.904, 11.631], [6.162, 5.963, 5.785], [6.855, 2.518, 6.148], [9.676, 9.382, 6.692], [8.59, 4.231, 7.564], [10.389, 1.69, 6.112], [5.216, 8.263, 9.198], [3.717, 4.89, 7.617], [0.492, 8.458, 6.446], [6.325, 7.832, 11.868], [9.004, 5.411, 9.724], [6.063, 2.459, 9.525], [8.916, 6.535, 10.879], [3.538, 9.109, 23.732], [8.975, 1.648, 19.651], [1.786, 8.466, 16.228], [2.623, 2.65, 18.435], [1.789, 2.709, 23.302], [1.79, 7.958, 23.299], [5.934, 9.898, 14.52], [7.041, 6.668, 23.668], [0.722, 4.752, 14.845], [3.538, 5.294, 22.201], [5.29, 7.957, 23.3], [1.573, 10.244, 18.102], [7.074, 0.601, 15.454], [9.028, 0.645, 17.87], [7.226, 5.382, 20.018], [0.043, 0.044, 22.201], [8.053, 2.978, 18.478], [0.26, 2.668, 19.644], [0.037, 3.859, 23.725], [5.288, 9.424, 21.912], [1.738, 1.212, 19.547], [5.02, 7.108, 16.225], [6.642, 4.407, 18.364], [3.325, 9.765, 17.141], [5.318, 1.168, 19.641], [3.145, 6.237, 15.69], [0.04, 6.67, 23.668], [3.541, 1.419, 23.674], [1.79, 4.173, 21.91], [8.516, 7.166, 16.118], [2.135, 1.966, 14.725], [8.792, 9.428, 21.908], [1.792, 1.446, 21.72], [8.793, 6.699, 21.714], [8.789, 2.707, 23.294], [0.04, 9.111, 23.726], [10.051, 9.427, 18.181], [7.037, 3.857, 23.721], [5.286, 1.445, 21.714], [7.041, 1.418, 23.665], [8.876, 6.539, 19.464], [1.251, 6.305, 16.512], [5.289, 6.696, 21.716], [6.764, 8.109, 15.933], [5.288, 2.708, 23.295], [8.789, 4.176, 21.907], [8.795, 1.448, 21.712], [0.039, 5.293, 22.2], [1.792, 6.695, 21.716], [7.04, 0.041, 22.199], [10.446, 0.109, 20.006], [3.54, 3.86, 23.727], [5.524, 5.692, 14.896], [7.039, 5.293, 22.199], [3.54, 0.042, 22.205], [10.446, 5.45, 20.028], [3.407, 3.388, 15.33], [3.264, 0.929, 15.997], [3.49, 5.196, 20.075], [3.516, 0.325, 20.092], [1.792, 9.422, 21.908], [8.791, 7.96, 23.296], [7.141, 0.556, 20.03], [3.539, 6.668, 23.671], [0.04, 1.418, 23.671], [5.287, 4.174, 21.905], [10.18, 7.278, 17.657], [7.04, 9.109, 23.725], [5.272, 2.98, 18.901], [1.392, 10.465, 14.385], [2.13, 6.125, 18.265], [4.87, 0.508, 17.794], [5.87, 3.398, 13.265], [8.854, 3.375, 15.575], [8.715, 8.494, 19.264], [3.764, 6.376, 18.858], [7.434, 1.4, 12.325], [0.616, 2.286, 15.853], [0.547, 6.209, 13.395], [1.404, 4.343, 19.198], [3.83, 4.98, 14.253], [6.278, 3.328, 16.461], [0.489, 8.927, 15.116], [7.915, 1.876, 16.62], [4.885, 7.103, 12.256], [9.568, 9.332, 16.048], [4.255, 2.46, 17.049], [0.581, 8.518, 13.251], [7.031, 4.297, 14.731], [5.042, 5.695, 17.799], [7.904, 5.939, 17.618], [4.077, 7.991, 18.108], [10.43, 7.143, 15.096]]}, "structure_after_r2SCAN": {"cell_angstrom": [10.5, 10.5, 29.0], "elements": "O O O O O O O O O Si O O Si Si O Si Si Si O O O O O O O Si O O O O O Si O O O O O O O O O O Si Si Si O Si O O O Si O O O Si Si O O Si Si Si O Si O Si Si O O Si O Si Si O Hf O O Hf Hf Hf O O Hf Hf O O O O Hf O O O O Hf Hf Hf Hf Hf O O O O Hf Hf O O O Hf O Hf O O O Hf Hf O O Hf O O Hf O Hf O O O Hf Hf O O O O O O Hf O O O O O O O O O O O O O Ge O O Sc Sc Sc O Ge Sc O O Sc O Sc O O O O", "tags": "011011101101010001010010001001110010000111001101111111010001000001001111211122121221111211221111112221122222122211212222221212211111221222121111111111111111111111111", "positions_angstrom": [[2.528, 2.356, 7.811], [2.52, 7.595, 10.902], [9.168, 0.05, 10.646], [9.384, 2.866, 5.538], [5.182, 0.892, 13.43], [0.447, 4.663, 17.363], [2.607, 6.342, 13.126], [5.701, 1.542, 8.196], [5.382, 2.089, 10.98], [2.36, 8.524, 9.584], [9.777, 0.232, 5.808], [1.757, 2.642, 12.86], [1.121, 2.605, 8.585], [1.7, 9.801, 12.982], [4.651, 5.591, 5.268], [5.046, 5.304, 8.422], [5.757, 1.38, 6.583], [9.925, 9.424, 9.768], [10.267, 6.33, 7.624], [7.442, 6.734, 11.489], [6.161, 8.542, 7.926], [0.676, 4.146, 8.428], [4.55, 9.095, 15.651], [8.3, 8.687, 6.256], [2.06, 7.514, 8.409], [2.782, 2.344, 6.192], [3.144, 9.064, 12.869], [6.246, 7.569, 5.483], [6.214, 5.723, 7.391], [9.476, 7.975, 10.308], [1.071, 9.491, 9.739], [10.548, 3.851, 15.991], [2.756, 3.814, 5.504], [6.211, 10.37, 6.109], [7.703, 2.222, 9.861], [10.495, 1.789, 7.743], [9.468, 9.701, 8.262], [2.093, 6.323, 6.099], [4.251, 1.66, 5.97], [3.83, 9.139, 9.235], [1.404, 2.249, 10.124], [6.038, 8.706, 10.533], [6.706, 8.83, 6.429], [8.045, 3.649, 6.124], [3.334, 7.533, 12.285], [9.855, 2.278, 11.651], [3.29, 5.213, 6.087], [8.364, 5.94, 14.901], [1.304, 0.346, 11.861], [4.842, 6.663, 9.308], [5.986, 1.998, 12.534], [5.614, 4.006, 9.238], [6.773, 8.813, 13.113], [9.906, 6.014, 12.06], [1.117, 7.121, 7.138], [8.537, 1.485, 11.08], [1.428, 1.684, 5.543], [7.371, 4.934, 5.296], [9.78, 4.975, 8.39], [0.954, 1.939, 11.645], [6.162, 5.963, 5.785], [6.855, 2.518, 6.148], [9.676, 9.382, 6.692], [8.59, 4.231, 7.564], [10.389, 1.69, 6.112], [5.226, 8.263, 9.205], [3.717, 4.89, 7.617], [0.492, 8.458, 6.446], [6.351, 7.868, 11.893], [9.048, 5.417, 9.753], [6.084, 2.459, 9.538], [8.955, 6.555, 10.904], [3.693, 9.283, 23.872], [9.12, 1.779, 19.783], [1.924, 8.616, 16.32], [2.767, 2.795, 18.553], [1.944, 2.882, 23.442], [1.944, 8.131, 23.44], [6.075, 9.978, 14.591], [7.196, 6.842, 23.809], [0.835, 4.863, 14.938], [3.693, 5.467, 22.342], [5.444, 8.13, 23.441], [1.737, 10.379, 18.24], [7.191, 0.708, 15.528], [9.157, 0.763, 18.0], [7.382, 5.514, 20.149], [0.198, 0.218, 22.341], [8.185, 3.093, 18.601], [0.406, 2.811, 19.768], [0.192, 4.033, 23.866], [5.443, 9.598, 22.053], [1.89, 1.355, 19.682], [5.161, 7.226, 16.327], [6.808, 4.546, 18.494], [3.465, 9.908, 17.238], [5.461, 1.339, 19.775], [3.277, 6.395, 15.789], [0.195, 6.843, 23.808], [3.695, 1.593, 23.815], [1.945, 4.346, 22.05], [8.657, 7.278, 16.242], [2.27, 2.081, 14.774], [8.946, 9.601, 22.049], [1.946, 1.62, 21.86], [8.947, 6.872, 21.854], [8.944, 2.88, 23.435], [0.195, 9.285, 23.866], [10.209, 9.574, 18.297], [7.191, 4.031, 23.862], [5.441, 1.618, 21.854], [7.195, 1.591, 23.806], [9.024, 6.689, 19.608], [1.381, 6.433, 16.631], [5.444, 6.869, 21.857], [6.908, 8.207, 15.992], [5.442, 2.881, 23.436], [8.943, 4.35, 22.047], [8.95, 1.622, 21.853], [0.194, 5.466, 22.34], [1.947, 6.868, 21.857], [7.194, 0.215, 22.34], [10.598, 0.258, 20.133], [3.694, 4.034, 23.868], [5.639, 5.796, 14.985], [7.193, 5.467, 22.34], [3.694, 0.216, 22.346], [10.599, 5.61, 20.155], [3.543, 3.512, 15.362], [3.366, 1.062, 16.085], [3.643, 5.372, 20.213], [3.67, 0.499, 20.236], [1.947, 9.595, 22.048], [8.945, 8.133, 23.437], [7.281, 0.722, 20.164], [3.694, 6.842, 23.812], [0.194, 1.592, 23.812], [5.442, 4.348, 22.046], [10.349, 7.415, 17.776], [7.195, 9.283, 23.866], [5.41, 3.14, 19.019], [1.506, 10.571, 14.433], [2.304, 6.221, 18.35], [4.982, 0.686, 17.913], [6.077, 3.428, 13.316], [8.995, 3.452, 15.705], [8.882, 8.641, 19.391], [3.92, 6.522, 18.97], [7.507, 1.373, 12.321], [0.794, 2.414, 15.948], [0.544, 6.309, 13.494], [1.545, 4.485, 19.344], [3.903, 5.166, 14.354], [6.413, 3.452, 16.573], [0.613, 9.052, 15.215], [8.025, 1.967, 16.741], [4.904, 7.142, 12.294], [9.699, 9.465, 16.157], [4.374, 2.602, 17.16], [0.626, 8.617, 13.347], [7.146, 4.381, 14.832], [5.198, 5.834, 17.908], [8.057, 6.082, 17.755], [4.22, 8.131, 18.202], [10.561, 7.268, 15.222]]}, "run_times": ["melt and quench of 2 cells with the learned potential PET-MAD, 64 runs (165 atoms): 1,991 to 5,880 s each on 4 vCPUs (AMD EPYC, Intel Xeon).", "r²SCAN relaxation, 128 runs (165 atoms): 129 to 1,307 s each on 16 vCPUs (AMD EPYC, Intel Xeon).", "HSE06 single point, 4 runs (165 atoms): 437 to 1,139 s each on 16 vCPUs (AMD EPYC, Intel Xeon)."]}